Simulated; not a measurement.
{"formula": "Sn(NH2)2F2", "space_group": "C2/m", "property": "Mössbauer parameters", "of": {"nucleus": "119Sn"}, "method": {"name": "r²SCAN+rVV10", "program": "dft", "known_error": "In our tests its isomer shifts missed 27 measured ones by 0.12 mm/s on average, and its splittings were typically a quarter off, and too large for tin(II)."}, "notes": ["The parameters are for atoms at rest. Velocities are for the γ ray of 23.87 keV. The splitting has the sign of eQVzz, for the excited level's tabulated quadrupole moment Q of −132 mb (Stone, IAEA, INDC(NDS)-0833, 2021).", "The isomer shift is against CaSnO₃ or SnO₂, from the density at the nucleus by a straight line that is fitted to the measured shifts of 27 sites. How well it ranks similar crystals hasn't been tested.", "Spin–orbit coupling is left out, which can move the gradients at and beside Sn. In our tests it moved some heavy elements' by next to nothing, and Bi's in Bi₂Se₃ by over half.", "The remaining notes are on the crystal's structure and ground state.", "The gap in r²SCAN+rVV10 is typically 20 to 30% too narrow, by our tests."], "values": {"sites": {"Sn": {"isomer_shift_mm_per_s": 0.26, "quadrupole_splitting_mm_per_s": -1.19, "Vzz_1e21_V_per_m2": 14.2, "asymmetry": 0.22, "Vzz_axis": "towards a neighbouring F"}}}, "structure": {"cell": {"a": 10.676, "b": 3.265, "c": 4.974, "beta": 107.35}, "sites": [["Sn", "2a", 0, 0, 0], ["N", "4i", 0.3891, 0, 0.7629], ["H", "4i", 0.294, 0, 0.7696], ["H", "4i", 0.3872, 0, 0.5567], ["F", "4i", 0.1195, 0, 0.7548]], "relaxed_in": "r²SCAN+rVV10", "starting_structure": "a measured one, of the deuterated compound, from the Crystallography Open Database"}, "ground_state": {"method": "r²SCAN+rVV10", "program": "dft", "energy_above_hull_meV_per_atom": 0, "magnetic_order": "none"}, "notes_on_the_results": {"notes": ["By Löwdin's projections, Sn's valence shell holds 0.86 s and 1.43 p electrons, of which the p orbital along the axis of Vzz holds 0.36 electrons, and the two across it 0.53 each on average. These counts move charge from anions to cations, so they compare only between sites with like neighbours, and to about 0.03 electron. In our tests an imbalance of under 0.2 electron followed the gradient poorly. In a few test crystals an s electron was worth about +3.6 mm/s of shift, and a p electron −0.4."]}, "run_times": {"this_property": ["r²SCAN+rVV10 single point with electric field gradients (9 atoms, 450 k-points): 10 s on 4 vCPUs (AMD EPYC).", "r²SCAN+rVV10 single point (9 atoms, 450 k-points): 12 s on 4 vCPUs (AMD EPYC).", "Together these used 88 vCPU-seconds."]}}